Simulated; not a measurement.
{"formula": "In5As3S3", "space_group": "Pmm2", "property": "Pockels effect", "method": {"name": "r²SCAN perturbation theory for χ⁽²⁾, the Raman tensors and the Born charges, and r²SCAN+rVV10 finite displacements for the vibrations at Γ, in a clamped cell at 0 K and at low optical frequency", "program": "The DFT code, with our own scripts for combining those by Veithen, Gonze and Ghosez's formula", "known_error": "The error of these figures isn't known, since our tests against measurement counted no such run."}, "caution": "Some of these results are doubtful; see the notes after them.", "values": {"largest_r_pm_per_V": null, "largest_n3r_pm_per_V": null, "largest_n3r_over_the_permittivity_along_the_field_pm_per_V": null}, "structure": {"cell": {"a": 4.167, "b": 12.451, "c": 5.933}, "sites": [["In", "1a", 0, 0, 0], ["In", "2g", 0, 0.3485, 0.0274], ["In", "2h", 0.5, 0.1768, 0.5052], ["As", "1c", 0.5, 0, 0.2634], ["As", "2g", 0, 0.1779, 0.7669], ["S", "1b", 0, 0.5, 0.7775], ["S", "2h", 0.5, 0.3461, 0.2776]], "relaxed_in": "r²SCAN+rVV10", "starting_structure": "a calculated one, made by putting other elements into a structure from the Materials Project or the Crystallography Open Database and relaxing it with the learned potential PET-OMat"}, "ground_state": {"method": "r²SCAN+rVV10", "program": "dft", "energy_above_hull_meV_per_atom": 55, "magnetic_order": "none"}, "notes_on_the_results": {"notes": ["This run failed a check, so its figures are only in these notes, as calculated, and aren't given as values. In r²SCAN+rVV10 the least direct gap is only 0.64 eV, under our limit of 0.7 eV, below which a response of third order depends strongly on the gap, and may not be converged.", "The electrons' response keeps r²SCAN's own gap, which is about 0.7 eV on its k-mesh, though a mesh can miss the band edges. The cell is clamped, as above its acoustic resonances, so the part that a piezoelectric strain adds is left out.", "r in pm/V, with its electrons' and its ions' parts in brackets, and x, y and z along a, b and c: r₅₁ = −4.07 (−3.43, −0.64), r₄₂ = +2.42 (+2.89, −0.47), r₂₃ = +2.33 (+3.03, −0.69), r₁₃ = −2.07 (−3.16, +1.09), r₃₃ = +0.21 (+0.07, +0.14), and symmetry gives the rest.", "The largest coefficient for any polarisation of the light and direction of the field is 4.18 pm/V, for light polarised at θ = 47° from z and φ = 0° from x, and a field at θ = 76° from z and φ = 0° from x. The clamped permittivity along that field is 15.7.", "Of that coefficient, taken as positive, the electrons give +3.72 pm/V and the ions +0.46. The ions' largest parts come from the vibrations at 50 cm⁻¹ (+1.06 pm/V, with its kinetic energy 53% on S and 38% on In), 45 cm⁻¹ (+0.61 pm/V, with 47% on S, 37% on In and 16% on As) and 221 cm⁻¹ (−0.56 pm/V, with 64% on As and 36% on In).", "The electrons' refractive index n at low frequency is 2.952 for light polarised along a, 2.769 along b and 2.833 along c. A field E changes the refractive index n by −n³rE/2.", "The product n³r reaches 102 pm/V, for about the same light and field as r.", "The ratio of n³r to the clamped permittivity along the field reaches 6.70 pm/V, for light polarised at θ = 53° from z and φ = 0° from x, and a field at θ = 55° from z and φ = 0° from x. There n is 2.906, the clamped permittivity is 14.3, and r is 3.91 pm/V, of which the electrons give +3.84 pm/V and the ions +0.07. The ions' largest parts come from the vibrations at 50 cm⁻¹ (+0.86 pm/V, with its kinetic energy 53% on S and 38% on In) and 219 cm⁻¹ (−0.57 pm/V, with 67% on As and 32% on In).", "The remaining notes are on the crystal's structure and ground state.", "At its size, the gap in r²SCAN+rVV10 is typically 20 to 40% too narrow, by our tests, and can be under half the real one."]}, "run_times": {"this_property": ["r²SCAN DFPT Raman tensors and χ⁽²⁾ with their ground state (11 atoms, 48 k-points, 364-point k-mesh for the density and further k-points of its own for the field's response): 10 min on 16 vCPUs (AMD EPYC).", "r²SCAN+rVV10 finite-difference Γ-point phonons with their ground state (11 atoms, 150 k-points): 3.5 min on 16 vCPUs (AMD EPYC).", "r²SCAN DFPT permittivity and Born charges with their ground state (11 atoms, 150 k-points, further k-points of its own for the field's response): 65 s on 16 vCPUs (AMD EPYC).", "Together these used 4.0 vCPU-hours."]}}